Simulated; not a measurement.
{"series": "Monolayers with Se on the site of an atom", "what_changes": "the host", "about": "These values are gathered from the members' own records, and the series may have further members that aren't given here. A pair of members is compared in the methods that have both. The methods disagree on it if two put it in opposite orders, each by more than any stated margin, and it's otherwise too close to tell if one is within that margin. Signs are counted likewise. A percentage is null where the mean size is within the margin. Agreement between methods doesn't show that they're right.", "quantities": [{"quantity": "the neutral defect's formation energy, with every element from its own phase, in eV", "methods_and_checks": ["Plane-wave DFT, of single defects or pairs in free-standing monolayers, in cells of 72 to 252 sites at Γ, with no spin–orbit coupling. Each charge's lowest shape and spin was searched for, and charged cells are corrected to a lone defect. HSE06, r²SCAN+rVV10 and rev-vdW-DF2 are relaxed on their own lattices. The screened hybrid, whose exact exchange follows the sheet's screening, is a single point on HSE06's structure. X_Y is X on a site of Y, v a vacancy, ad an adatom and i an interstitial. The levels missed their lab check, by about 15% of the gap against 12 that were measured on substrates, and ordered those no better than chance. HSE06's type of doping was right in 24 of 26 cases. No formation energy was checked against a measurement."], "members": [{"member": "Se_P in phosphorene", "HSE06": 1.06, "r²SCAN+rVV10": 0.98, "rev-vdW-DF2": 0.9}, {"member": "Se_As in arsenene", "HSE06": 0.74, "r²SCAN+rVV10": 0.72, "rev-vdW-DF2": 0.69}, {"member": "Se_Sb in antimonene", "HSE06": 0.38, "r²SCAN+rVV10": 0.33, "rev-vdW-DF2": 0.34}], "agreement": {"margin": 0.1, "all methods": {"on_each_member's_sign": {"agree": 3, "disagree": 0}, "on_each_pair's_order": {"agree": 3, "disagree": 0}}, "r²SCAN+rVV10 against HSE06": {"on_each_member's_sign": {"agree": 3, "disagree": 0}, "on_each_pair's_order": {"agree": 3, "disagree": 0}, "mean_difference": -0.05, "mean_absolute_difference_as_percent_of_the_mean_size": 6.9, "mean_absolute_difference_in_changes_between_members_as_percent_of_their_mean_size": 8.8}, "rev-vdW-DF2 against HSE06": {"on_each_member's_sign": {"agree": 3, "disagree": 0}, "on_each_pair's_order": {"agree": 3, "disagree": 0}, "mean_difference": -0.0833, "mean_absolute_difference_as_percent_of_the_mean_size": 11.5, "mean_absolute_difference_in_changes_between_members_as_percent_of_their_mean_size": 17.6}}}, {"quantity": "the (+1/0) level, in eV above the middle of each method's own gap", "methods_and_checks": ["Plane-wave DFT, of single defects or pairs in free-standing monolayers, in cells of 72 to 252 sites at Γ, with no spin–orbit coupling. Each charge's lowest shape and spin was searched for, and charged cells are corrected to a lone defect. HSE06, r²SCAN+rVV10 and rev-vdW-DF2 are relaxed on their own lattices. The screened hybrid, whose exact exchange follows the sheet's screening, is a single point on HSE06's structure. X_Y is X on a site of Y, v a vacancy, ad an adatom and i an interstitial. The levels missed their lab check, by about 15% of the gap against 12 that were measured on substrates, and ordered those no better than chance. HSE06's type of doping was right in 24 of 26 cases. No formation energy was checked against a measurement."], "members": [{"member": "Se_P in phosphorene", "note": "HSE06's gap is 1.60 eV.", "HSE06": -0.43, "screened hybrid": -0.5, "r²SCAN+rVV10": -0.47, "rev-vdW-DF2": -0.38}, {"member": "Se_As in arsenene", "note": "HSE06's gap is 2.27 eV.", "HSE06": -0.2, "screened hybrid": -0.27, "r²SCAN+rVV10": -0.26, "rev-vdW-DF2": -0.19}, {"member": "Se_Sb in antimonene", "note": "HSE06's gap is 1.80 eV.", "HSE06": -0.25, "screened hybrid": -0.32, "r²SCAN+rVV10": -0.31, "rev-vdW-DF2": -0.24}], "agreement": {"margin": 0.1, "all methods": {"on_each_member's_sign": {"agree": 3, "disagree": 0}, "on_each_pair's_order": {"agree": 2, "disagree": 0, "too_close_to_tell": 1}}, "screened hybrid against HSE06": {"on_each_member's_sign": {"agree": 3, "disagree": 0}, "on_each_pair's_order": {"agree": 2, "disagree": 0, "too_close_to_tell": 1}, "mean_difference": -0.07, "mean_absolute_difference_as_percent_of_the_mean_size": 23.9, "mean_absolute_difference_in_changes_between_members_as_percent_of_their_mean_size": 0.0}, "r²SCAN+rVV10 against HSE06": {"on_each_member's_sign": {"agree": 3, "disagree": 0}, "on_each_pair's_order": {"agree": 2, "disagree": 0, "too_close_to_tell": 1}, "mean_difference": -0.0533, "mean_absolute_difference_as_percent_of_the_mean_size": 18.2, "mean_absolute_difference_in_changes_between_members_as_percent_of_their_mean_size": 8.7}, "rev-vdW-DF2 against HSE06": {"on_each_member's_sign": {"agree": 3, "disagree": 0}, "on_each_pair's_order": {"agree": 2, "disagree": 0, "too_close_to_tell": 1}, "mean_difference": 0.0233, "mean_absolute_difference_as_percent_of_the_mean_size": 8.0, "mean_absolute_difference_in_changes_between_members_as_percent_of_their_mean_size": 17.4}}}, {"quantity": "the (0/-1) level, in eV above the middle of each method's own gap", "methods_and_checks": ["Plane-wave DFT, of single defects or pairs in free-standing monolayers, in cells of 72 to 252 sites at Γ, with no spin–orbit coupling. Each charge's lowest shape and spin was searched for, and charged cells are corrected to a lone defect. HSE06, r²SCAN+rVV10 and rev-vdW-DF2 are relaxed on their own lattices. The screened hybrid, whose exact exchange follows the sheet's screening, is a single point on HSE06's structure. X_Y is X on a site of Y, v a vacancy, ad an adatom and i an interstitial. The levels missed their lab check, by about 15% of the gap against 12 that were measured on substrates, and ordered those no better than chance. HSE06's type of doping was right in 24 of 26 cases. No formation energy was checked against a measurement."], "members": [{"member": "Se_P in phosphorene", "note": "HSE06's gap is 1.60 eV.", "HSE06": 0.76, "screened hybrid": 0.73, "r²SCAN+rVV10": 0.63, "rev-vdW-DF2": 0.51}, {"member": "Se_As in arsenene", "note": "HSE06's gap is 2.27 eV.", "HSE06": 0.75, "screened hybrid": 0.78, "r²SCAN+rVV10": 0.72, "rev-vdW-DF2": 0.6}, {"member": "Se_Sb in antimonene", "note": "HSE06's gap is 1.80 eV.", "HSE06": 0.59, "screened hybrid": 0.64, "r²SCAN+rVV10": 0.58, "rev-vdW-DF2": 0.49}], "agreement": {"margin": 0.1, "all methods": {"on_each_member's_sign": {"agree": 3, "disagree": 0}, "on_each_pair's_order": {"agree": 1, "disagree": 0, "too_close_to_tell": 2}}, "screened hybrid against HSE06": {"on_each_member's_sign": {"agree": 3, "disagree": 0}, "on_each_pair's_order": {"agree": 1, "disagree": 0, "too_close_to_tell": 2}, "mean_difference": 0.0167, "mean_absolute_difference_as_percent_of_the_mean_size": 5.2, "mean_absolute_difference_in_changes_between_members_as_percent_of_their_mean_size": 47.1}, "r²SCAN+rVV10 against HSE06": {"on_each_member's_sign": {"agree": 3, "disagree": 0}, "on_each_pair's_order": {"agree": 1, "disagree": 0, "too_close_to_tell": 2}, "mean_difference": -0.0567, "mean_absolute_difference_as_percent_of_the_mean_size": 8.1, "mean_absolute_difference_in_changes_between_members_as_percent_of_their_mean_size": 70.6}, "rev-vdW-DF2 against HSE06": {"on_each_member's_sign": {"agree": 3, "disagree": 0}, "on_each_pair's_order": {"agree": 1, "disagree": 0, "too_close_to_tell": 2}, "mean_difference": -0.167, "mean_absolute_difference_as_percent_of_the_mean_size": 23.8, "mean_absolute_difference_in_changes_between_members_as_percent_of_their_mean_size": 88.2}}}]}